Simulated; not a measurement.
{"material": "amorphous SiO₂/largely crystalline HfO₂ with an oxide layer of 75% Dy and 25% Gd", "family": "dipole layers between amorphous silica and largely crystalline hafnia", "design": {"dopant": "Gd", "codopant": "Dy", "share": 75}, "added_cations_1e14_per_cm2": {"Dy": 5.44, "Gd": 1.81}, "method": "Learned potentials made this structure. NEP89 quenched the two films, and PET-MAD relaxed them, and then, with every mass set to 25 u, melted the middle of the stack at 5000 K, held it at 3200 K for 4.5 ps, cooled it to 1400 K in 9 ps and then to 100 K, and relaxed it. r²SCAN in VASP at 420 eV (PAW, Γ point, dipole correction) then relaxed it for up to 12 steps, towards 0.12 eV/Å. Atoms tagged 0 stayed where the potentials put them, and those tagged 2 moved as one body. A threshold shift is the vacuum step of a blank, which is the same stack with a layer of HfO₂, less this stack's. The learned potential is poor for open 4f shells, so it melted Y in place of Dy, and only the DFT relaxation tells the two apart. There Dy is trivalent, with its 4f electrons held in the core, so their levels are left out of the gap. The learned potential is poor for open 4f shells, so it melted Y in place of Gd, and only the DFT relaxation tells the two apart. There Gd is trivalent, with its 4f electrons held in the core, so their levels are left out of the gap. Our DFT code has no PAW file of Eu, Gd or Yb with 4f in the core, so VASP calculated these cells. The undoped ones are our DFT code's.", "check_against_measurements": "This method missed its check: for six elements, differences between mean shifts were 0.32 V off, where 0.25 was allowed and predicting no change gives 0.44. That supports a large change's direction, and not its size. The other quantities are unchecked. Measured with Dy alone, in other stacks: about −0.25 V from a 1 nm cap, of which an unknown share reached the interface (Van Elshocht et al., Journal of Vacuum Science and Technology B 27, 209, 2009). Measured with Gd alone, in other stacks: about −0.35 V from a cap of unknown dose, though +0.11 V without the gate's silicon overlayer (Caraveo-Frescas et al., Applied Physics Letters, 2012).", "limits": "There is no silicon channel, gate metal or fixed charge, and the layer was put at the interface by hand. The potentials have no explicit long-range electrostatics. PET-MAD's energies favour large dipoles more than r²SCAN's do, so it probably exaggerates differences between layers. The slab's free faces can set its gap. The melt's height is fixed by an assumed volume for each oxide, which the added thickness mostly repeats.", "note": "This is one small glass. Its step scatters from glass to glass by 0.6 to 1.2 V, depending on the layer, so only the mean of many is a prediction. A state's shares are of its weight inside VASP's PAW spheres, and another division would give other shares.", "caution": "Some of these results are doubtful; see the notes after them.", "zero_of_the_shifts": "The blank only adds HfO₂ to HfO₂, which should shift nothing, yet its vacuum step lies 0.26 ± 0.05 V from that of the stack with no layer, for an unknown cause. So the zero of these shifts is unsure by about that much, and those from the blank were mostly more negative than the measured ones.", "threshold_shift_of_all_cells_V": {"mean": -0.451, "standard_error": 0.075, "cells": 128, "mean_from_the_stack_with_no_layer": -0.186}, "r2SCAN": {"vacuum_step_hafnia_less_silica_eV": -2.018, "slab_gap_eV": 3.528, "highest_filled_state_shares": {"O": 0.94, "Si": 0.01, "Hf": 0.0, "Dy": 0.05, "Gd": 0.0}, "lowest_empty_state_shares": {"O": 0.16, "Si": 0.0, "Hf": 0.78, "Dy": 0.06, "Gd": 0.0}, "threshold_shift_V": 0.4, "largest_force_left_eV_per_angstrom": 0.438, "dopants": {"Dy": {"effective_coordination_number": 5.43, "oxygen_bond_angstrom": 2.282, "share_of_its_oxygens_on_Si": 0.47, "share_of_its_oxygens_on_Hf": 0.6}, "Gd": {"effective_coordination_number": 5.51, "oxygen_bond_angstrom": 2.308, "share_of_its_oxygens_on_Si": 0.75, "share_of_its_oxygens_on_Hf": 0.5}}, "Si_O_Si_bridges": 37, "oxygens_on_one_Si": 22, "O_O_bonds": 0}, "structure_from_the_learned_potentials": {"cell_angstrom": [10.5, 10.5, 30.0], "elements": "O O O O O O Si Si O Si Si O Si Si O O O Si O O O O O Si O Si O O O O O O Si O O Si Si Si O Si O O O O Si O O O Si O O Si Si Si O Si O O O Si O Si O O O Si O O O Si O O O Hf O Hf O O Hf O O O O O Hf Hf O O O O O O Hf O Hf O O O O Hf O O O O O O Hf Hf Hf Hf O O Hf O O O Hf Hf O O O Hf O O O Hf Hf Hf O Hf O O O Hf Hf O O Hf O O O O O Hf Dy O Gd O O Dy O Dy O O O O O O O Dy Dy Dy O Gd", "tags": "01001011010111000000111110000110010111011001010100001110001000111111111121122112221212221211211211112221111212112222212221212222212112111211211111111111111111111111", "positions_angstrom": [[6.141, 8.973, 7.716], [1.5, 5.042, 10.184], [9.391, 1.949, 9.476], [10.166, 5.298, 6.67], [1.173, 7.782, 10.22], [6.963, 2.756, 8.828], [8.351, 3.208, 9.57], [2.881, 0.412, 12.278], [1.742, 6.793, 5.898], [4.25, 8.664, 10.861], [8.683, 5.002, 7.276], [5.645, 7.531, 19.087], [9.461, 7.345, 12.582], [5.452, 1.744, 13.654], [5.403, 3.307, 6.87], [3.148, 7.397, 8.074], [1.824, 9.548, 8.399], [3.17, 6.574, 6.67], [3.683, 3.306, 8.848], [4.172, 9.455, 9.465], [5.991, 0.844, 14.837], [7.735, 10.114, 17.063], [10.482, 8.496, 13.048], [2.202, 5.302, 13.562], [4.345, 0.966, 12.788], [0.199, 6.823, 6.42], [8.494, 9.266, 6.992], [4.538, 7.1, 5.941], [6.724, 8.22, 5.42], [6.8, 2.216, 12.796], [2.631, 0.724, 16.267], [7.877, 6.436, 7.054], [0.592, 8.653, 8.986], [2.003, 6.408, 12.38], [10.077, 9.801, 9.469], [9.024, 0.43, 9.947], [10.129, 6.28, 15.083], [5.93, 6.557, 17.819], [7.638, 0.006, 9.23], [6.618, 7.578, 12.01], [1.773, 0.424, 13.518], [3.407, 5.007, 6.921], [8.854, 4.558, 8.849], [10.031, 6.334, 11.48], [5.357, 8.448, 6.359], [8.124, 8.092, 12.098], [4.016, 9.436, 6.701], [2.351, 1.313, 11.106], [8.147, 7.855, 6.21], [7.968, 3.675, 6.59], [6.979, 1.038, 6.882], [7.304, 10.127, 7.703], [3.129, 9.732, 16.562], [5.145, 5.77, 10.322], [9.439, 2.533, 13.372], [4.506, 4.257, 7.837], [0.11, 7.644, 7.822], [5.345, 5.358, 8.75], [3.204, 9.301, 11.95], [3.329, 9.028, 8.149], [9.567, 7.525, 5.442], [6.842, 2.643, 7.218], [6.587, 6.29, 10.979], [5.759, 4.947, 18.216], [5.724, 8.835, 11.546], [8.383, 2.132, 12.27], [4.747, 4.574, 11.354], [2.024, 3.784, 13.061], [4.146, 7.055, 10.589], [1.101, 6.337, 10.978], [2.477, 8.73, 15.387], [8.17, 3.397, 11.185], [10.315, 3.533, 24.578], [0.766, 9.472, 14.545], [9.548, 5.602, 16.43], [10.314, 10.224, 23.052], [5.064, 9.105, 22.765], [6.786, 5.054, 20.958], [4.701, 3.967, 19.671], [5.063, 6.383, 22.566], [5.064, 3.854, 22.756], [6.812, 3.534, 24.575], [10.022, 9.389, 18.012], [8.564, 9.109, 22.76], [6.016, 0.745, 16.808], [6.814, 4.972, 23.046], [10.316, 6.34, 24.518], [10.312, 1.09, 24.529], [10.306, 2.601, 20.81], [1.563, 9.104, 22.761], [10.274, 5.254, 20.934], [3.634, 5.132, 20.875], [1.563, 7.631, 24.149], [0.448, 10.141, 20.634], [1.281, 1.437, 20.443], [8.565, 3.858, 22.764], [3.496, 10.034, 20.934], [4.896, 6.608, 16.561], [8.567, 7.619, 19.533], [2.645, 2.325, 17.556], [5.072, 1.132, 22.568], [8.564, 6.386, 22.563], [3.311, 8.78, 24.58], [8.631, 1.046, 19.275], [3.03, 4.269, 18.453], [9.775, 2.851, 16.379], [4.977, 0.833, 20.398], [1.564, 2.384, 24.154], [8.489, 5.869, 20.412], [5.063, 7.633, 24.152], [7.514, 2.129, 17.135], [6.149, 2.544, 20.226], [10.316, 4.97, 23.046], [3.314, 6.337, 24.522], [1.568, 6.381, 22.564], [10.312, 8.781, 24.576], [3.314, 10.218, 23.051], [8.346, 2.593, 20.379], [6.813, 6.34, 24.52], [6.814, 8.782, 24.578], [8.565, 1.138, 22.568], [9.365, 0.97, 17.242], [1.566, 3.851, 22.76], [9.058, 6.368, 13.862], [3.315, 3.531, 24.577], [3.315, 4.97, 23.047], [8.563, 7.636, 24.148], [5.065, 2.386, 24.15], [3.316, 1.089, 24.521], [8.166, 4.014, 16.846], [1.56, 1.131, 22.571], [8.505, 4.179, 19.046], [7.452, 6.789, 17.32], [6.814, 10.224, 23.053], [9.366, 7.516, 17.52], [5.546, 0.045, 18.685], [3.338, 2.153, 19.931], [8.564, 2.386, 24.155], [0.47, 6.958, 18.55], [2.402, 7.54, 20.146], [6.818, 1.091, 24.529], [10.3, 7.826, 15.655], [0.971, 5.547, 14.64], [1.16, 8.829, 19.233], [1.676, 5.548, 19.866], [6.047, 6.943, 13.402], [0.781, 2.461, 14.554], [2.6, 9.333, 18.031], [8.713, 0.697, 11.538], [4.389, 7.809, 20.803], [4.889, 3.213, 14.073], [2.783, 3.402, 10.729], [2.348, 3.369, 15.968], [6.578, 10.171, 21.011], [0.938, 1.501, 18.43], [4.709, 9.502, 16.284], [4.693, 2.36, 17.309], [3.58, 5.701, 14.362], [10.292, 0.374, 15.494], [4.507, 4.325, 16.041], [7.531, 9.55, 19.222], [6.313, 4.596, 13.11], [6.837, 4.441, 15.416], [4.474, 7.713, 14.792]]}, "structure_after_r2SCAN": {"cell_angstrom": [10.5, 10.5, 30.0], "elements": "O O O O O O Si Si O Si Si O Si Si O O O Si O O O O O Si O Si O O O O O O Si O O Si Si Si O Si O O O O Si O O O Si O O Si Si Si O Si O O O Si O Si O O O Si O O O Si O O O Hf O Hf O O Hf O O O O O Hf Hf O O O O O O Hf O Hf O O O O Hf O O O O O O Hf Hf Hf Hf O O Hf O O O Hf Hf O O O Hf O O O Hf Hf Hf O Hf O O O Hf Hf O O Hf O O O O O Hf Dy O Gd O O Dy O Dy O O O O O O O Dy Dy Dy O Gd", "tags": "01001011010111000000111110000110010111011001010100001110001000111111111121122112221212221211211211112221111212112222212221212222212112111211211111111111111111111111", "positions_angstrom": [[6.141, 8.973, 7.716], [1.532, 4.971, 10.182], [9.391, 1.949, 9.476], [10.166, 5.298, 6.67], [1.189, 7.741, 10.194], [6.963, 2.756, 8.828], [8.345, 3.206, 9.572], [2.655, 0.388, 12.142], [1.742, 6.793, 5.898], [4.166, 8.637, 10.864], [8.683, 5.002, 7.276], [5.532, 7.293, 18.879], [9.395, 7.276, 12.437], [5.244, 1.671, 13.464], [5.403, 3.307, 6.87], [3.148, 7.397, 8.074], [1.824, 9.548, 8.399], [3.17, 6.574, 6.67], [3.683, 3.306, 8.848], [4.172, 9.455, 9.465], [5.568, 0.678, 14.648], [7.555, 9.946, 16.756], [10.431, 8.397, 12.929], [2.05, 5.109, 13.495], [4.101, 1.131, 12.459], [0.199, 6.823, 6.42], [8.494, 9.266, 6.992], [4.538, 7.1, 5.941], [6.724, 8.22, 5.42], [6.66, 1.99, 12.664], [3.272, 0.492, 16.45], [7.877, 6.436, 7.054], [0.592, 8.653, 8.986], [1.796, 6.305, 12.413], [10.077, 9.801, 9.469], [9.033, 0.424, 9.936], [9.999, 6.015, 14.923], [5.924, 6.423, 17.554], [7.638, 0.006, 9.23], [6.574, 7.514, 11.965], [1.685, 0.344, 13.492], [3.407, 5.007, 6.921], [8.854, 4.558, 8.849], [9.925, 6.315, 11.266], [5.357, 8.448, 6.359], [8.057, 8.086, 12.058], [4.016, 9.436, 6.701], [1.98, 1.214, 10.983], [8.147, 7.855, 6.21], [7.968, 3.675, 6.59], [6.979, 1.038, 6.882], [7.304, 10.127, 7.703], [3.294, 9.392, 16.515], [5.102, 5.752, 10.312], [9.187, 2.506, 13.447], [4.506, 4.257, 7.837], [0.11, 7.644, 7.822], [5.345, 5.358, 8.75], [3.063, 9.291, 11.88], [3.329, 9.028, 8.149], [9.567, 7.525, 5.442], [6.842, 2.643, 7.218], [6.561, 6.344, 10.829], [6.032, 4.815, 17.992], [5.577, 8.767, 11.701], [8.264, 2.033, 12.254], [4.761, 4.545, 11.34], [1.971, 3.608, 12.935], [4.072, 7.023, 10.606], [1.043, 6.275, 10.914], [2.512, 8.661, 15.234], [8.091, 3.347, 11.197], [10.244, 3.074, 24.333], [0.754, 9.277, 14.444], [9.282, 5.381, 16.239], [10.242, 9.764, 22.808], [4.993, 8.646, 22.52], [6.624, 4.689, 20.705], [4.916, 3.706, 19.405], [4.992, 5.924, 22.321], [4.993, 3.395, 22.511], [6.741, 3.075, 24.33], [9.896, 9.052, 17.821], [8.492, 8.65, 22.515], [5.79, 0.572, 16.605], [6.742, 4.513, 22.801], [10.245, 5.88, 24.273], [10.24, 0.631, 24.284], [10.261, 2.135, 20.628], [1.492, 8.645, 22.516], [10.226, 4.821, 20.715], [3.637, 4.705, 20.65], [1.492, 7.172, 23.904], [0.399, 9.725, 20.408], [1.273, 1.017, 20.236], [8.494, 3.4, 22.519], [3.418, 9.664, 20.714], [4.842, 6.326, 16.367], [8.441, 7.104, 19.296], [2.719, 2.104, 17.547], [5.0, 0.674, 22.324], [8.493, 5.927, 22.318], [3.24, 8.32, 24.335], [8.529, 0.611, 19.032], [3.145, 4.077, 18.242], [9.678, 2.592, 16.362], [4.899, 0.487, 20.198], [1.493, 1.926, 23.909], [8.421, 5.388, 20.188], [4.992, 7.174, 23.907], [7.361, 1.849, 16.875], [6.135, 2.163, 20.083], [10.245, 4.511, 22.801], [3.243, 5.878, 24.277], [1.497, 5.922, 22.319], [10.241, 8.322, 24.332], [3.242, 9.759, 22.806], [8.327, 2.06, 20.242], [6.742, 5.881, 24.276], [6.743, 8.323, 24.333], [8.494, 0.679, 22.324], [9.165, 0.662, 17.041], [1.494, 3.392, 22.515], [9.002, 6.214, 13.658], [3.244, 3.072, 24.332], [3.244, 4.51, 22.802], [8.492, 7.177, 23.903], [4.994, 1.927, 23.906], [3.245, 0.63, 24.276], [8.035, 3.69, 16.75], [1.489, 0.672, 22.326], [8.431, 3.696, 18.941], [7.307, 7.081, 17.052], [6.743, 9.765, 22.808], [9.312, 7.218, 17.349], [5.415, -0.207, 18.443], [3.273, 1.787, 19.744], [8.493, 1.926, 23.91], [0.4, 6.602, 18.392], [2.346, 7.174, 19.97], [6.747, 0.632, 24.284], [10.36, 7.517, 15.5], [0.752, 5.086, 14.55], [1.103, 8.43, 19.03], [1.67, 5.176, 19.698], [6.098, 6.71, 13.313], [0.646, 2.376, 14.496], [2.55, 8.919, 17.85], [8.731, 0.649, 11.53], [4.33, 7.403, 20.618], [4.861, 3.182, 13.919], [2.76, 3.263, 10.704], [2.355, 3.009, 15.871], [6.477, 9.716, 20.739], [1.026, 1.204, 18.251], [4.837, 9.017, 16.192], [4.826, 2.36, 17.411], [3.358, 5.54, 14.356], [10.326, 0.144, 15.435], [4.41, 4.139, 15.913], [7.28, 9.086, 18.819], [6.43, 4.439, 13.029], [6.809, 4.25, 15.289], [4.426, 7.486, 14.567]]}, "notes_on_the_results": {"known_limit": "Where our DFT code holds a lanthanide's 4f shell in the core, it uses pslibrary's PAW files with an added f projector. That projector was set by agreement with VASP, so a repeat in VASP isn't wholly independent. "}, "run_times": ["melt and quench of 2 cells with the learned potential PET-MAD, 64 runs (164 atoms): 3,601 to 6,739 s each on 4 vCPUs (AMD EPYC).", "r²SCAN relaxation in VASP, 128 runs (164 atoms): 1,107 to 6,938 s each on 16 vCPUs (AMD EPYC, Intel Xeon).", "HSE06 single point in VASP, 4 runs (164 atoms): 1,391 to 2,169 s each on 16 vCPUs (AMD EPYC, Intel Xeon)."]}